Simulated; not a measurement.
{"formula": "NbO2", "space_group": "I4_1/a", "property": "the electronic and static permittivities, Born charges and optical vibrations at Γ", "method": {"name": "the dielectric response, starting from the crystal as relaxed in RPBE", "program": "our DFT code", "run_in": "RPBE", "as_run": ["Our DFT code calculated the response to a field and the vibrations at Γ by perturbation theory in RPBE, for the relaxed crystal."], "by_quantity": ["birefringence: RPBE, of the electrons alone, at long wavelengths; in size", "refractive index: RPBE, of the electrons alone, at long wavelengths"], "in_general": "Perturbation theory gives the electronic permittivity and, except in most magnets, the Born charges. Where it can't take the ground state's functional, another stands in. Harmonic vibrations give the ions' part. Against measurements, r²SCAN's electronic permittivity was typically 5% off (HSE06's 2%), at worst 31% high or 66% low, and the top frequency 3%. Across 120 crystals, r²SCAN's static permittivity was typically 4% off below 20, and 21% above. Our DFT code gives the electrons' response and force constants. A repeat uses VASP. Our own scripts take slopes where runs give only forces or Berry phases, impose symmetry and sum rules, find the modes, and apply Gonze and Lee's formulas.", "caveats": ["In our tests r²SCAN's ε∞ was 7% above measurement in GaAs, but 29% in Cu₂O, whose band edge has d states."]}, "notes": ["Our DFT code calculated the response to a field and the vibrations at Γ by perturbation theory in RPBE, for the relaxed crystal."], "caution": "Some of these results are doubtful; see the notes after them.", "structure": {"origin_choice": 2, "cell": {"a": 13.896, "c": 6.076}, "sites": [["Nb", "16f", 0.1135, 0.1244, 0.4737], ["Nb", "16f", 0.125, 0.3846, 0.2181], ["O", "16f", 0.0135, 0.3741, -0.012], ["O", "16f", 0.0251, 0.3758, 0.5036], ["O", "16f", 0.1249, 0.0225, 0.7487], ["O", "16f", 0.1251, 0.0139, 0.2583]], "relaxed_in": "RPBE", "starting_structure": "a measured one from the Crystallography Open Database"}, "values": {"electronic_permittivity": 11.61, "static_permittivity": 34.9, "refractive_index": 3.407, "birefringence": 0.183, "lowest_optical_vibration_at_Γ_in_cm⁻¹": 76, "highest_vibration_at_Γ_without_the_longitudinal_shift_in_cm⁻¹": 719, "highest_vibration_at_Γ_with_the_longitudinal_shift_in_cm⁻¹": 719}, "notes_on_the_results": {"notes": ["Electronic permittivity ε∞, with the ions held: 12.02 in the plane of a and b and 10.78 along c, with a mean of 11.61. Well below the gap and above the vibrations, the mean gives a refractive index of 3.407, and the birefringence is 0.183, with the lower index for a field along c. In RPBE, whose gaps are usually too narrow, the least direct gap is only 0.64 eV, so the index and the figures that follow from it may be too large. In our tests r²SCAN's ε∞ was 7% above measurement in GaAs, but 29% in Cu₂O, whose band edge has d states.", "Born charges in e, as means over directions: Nb1 +5.59 (principal values +3.98, +4.87 and +7.93), Nb2 +4.41 (principal values +2.40, +2.89 and +7.94), O1 −2.01 (principal values −4.29, −1.36 and −0.38), O2 −2.83 (principal values −4.46, −2.92 and −1.11), O3 −2.95 (principal values −4.95, −2.79 and −1.11), O4 −2.22 (principal values −4.70, −1.35 and −0.59).", "Static permittivity, with the ions free and the cell held: 39.8 in the plane of a and b and 25.1 along c, with a mean of 34.9. Of the 23.3 that the ions add to the mean, 5.64 comes from the vibration at 136 cm⁻¹ (kinetic energy 74% Nb and 26% O), 3.87 from that at 222 cm⁻¹ (81% O and 19% Nb) and 3.58 from that at 237 cm⁻¹ (90% O). The lowest vibration that adds 0.1 or more is at 98 cm⁻¹ (88% Nb and 12% O), and adds 0.21. The polar vibrations' mean frequency, weighted by what each adds and taken over inverse squares, is 194 cm⁻¹.", "Optical vibrations at Γ, without the longitudinal shift, run from 76 to 719 cm⁻¹, and number 141. The lowest one's kinetic energy is 89% Nb and 11% O, and the highest one's 97% O. With the field that a long polar wave brings, the polar vibrations reach 708 cm⁻¹ at most, so the highest frequency is still the 719 of one that isn't polar."], "on_the_method": {"caveats": ["In RPBE, whose gaps are usually too narrow, the least direct gap is only 0.64 eV, so the index and the figures that follow from it may be too large."]}}, "run_times": {"this_calculation": ["Our DFT code, RPBE DFPT Γ-point phonons, permittivity and Born charges with their ground state (48 atoms, 81 k-points, 160-point k-mesh for the field's response in a reduced basis): 57 min on 32 vCPUs (Intel Xeon)."]}}